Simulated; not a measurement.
{"fragment": "I2", "formula": "I2", "covered_by": "O*, 15 in the cell, or 13.0 a nm²", "face": "NiSi(111)", "about": "Part of a network of reactions for the thermal atomic layer deposition of NiSi on itself. The slab was cut from the crystal at rev-vdW-DF2's lattice (a = 5.156, b = 3.364, c = 5.600 Å), and is 8.2 Å thick, with its lowest 57% of atoms held and Ni and Si outermost. In rev-vdW-DF2 it had the lowest surface energy, by only 1 to 3%, of 39 endings of 9 low-index faces that aren't polar, each in its smallest cell, at chemical potentials midway between those of the film's equilibria with its two neighbouring solids. In rev-vdW-DF2's tests of this slab with Cl, CO and an adatom, a finer k-mesh than the energies' moved an energy of adsorption by up to 0.01 eV (0.8%), a wider cell (where the site was the same) by 0.009 eV (0.7%), and more held layers by 0.03 eV (2.3%), where the percentages are of those energies' mean size.", "method": "Plane-wave PAW DFT in our DFT code. rev-vdW-DF2 made the structures and vibrations, from starts that learned potentials proposed, and r²SCAN+rVV10, optB88-vdW and RPBE are single points on those structures. optB88-vdW is close kin to rev-vdW-DF2, so their agreement shows little. RPBE has no dispersion, so it binds large fragments too weakly, to the slab and to each other. A star marks what is adsorbed. Energies are electronic, with no zero-point energy unless they say so. PET-MAD ran with D3 dispersion. The slab is Ni42Si48, with its lowest 51 atoms held, in a cell of 1.16 nm² by 27.5 Å, with a dipole correction. Its k-mesh is 2×2 shifted for structures and 3×3 shifted for energies, which are extrapolated from a Gaussian smearing of 0.2 eV. Each energy had a search for lower electronic states. rev-vdW-DF2's also tested for a magnet, and the other methods have spin only where it found one. In a bond or a structure the slab's atoms are marked (s) and the layer's (l), and z is from the slab's highest atom under the layer alone. Atoms count as bonded within 1.22 times the sum of their covalent radii plus 0.1 Å, and hollows of different stacking aren't told apart. Wavenumbers are with the slab held still, so by the reduced mass the stretch of a bond to one of its atoms is too low, by up to about half where that atom is much the lighter. The layer is held still too, so the stretch of a heavy atom's bond to one of its light atoms can be several times too low. The layer's copies are spectators, and whatever the equation names is added to them. Every structure has that same count, which stay whole on the slab but are arranged anew, and its energy is taken against the layer alone, as its own search arranged it, which needn't be the lowest way. What is added can squeeze the spectators into the rest of a small cell, which can cost more than on a wide face at this coverage. Only a metal atom that is added, bare or in a complex, may bond to spectators, and not if one of its ligands is their like. Any other bond to one counts as another species, and so as another step. Whether such a layer would form, or last at a process's temperature, isn't tested here.", "the_layer_alone_in_rev-vdW-DF2": {"copies_by_their_bonds": {"O to 2 Si": 9, "O to 1 Ni and 2 Si": 3, "O to 2 Ni and 1 Si": 2, "O to 3 Si": 1}, "copies_under_a_slab_atom": 1, "it_rebuilds_the_face": "It moves atoms of the slab by up to about 1.6 Å."}, "known_errors": ["Against 9 binding energies of H, O and small molecules on Ru, Rh and Ir, derived from measurements, the mean absolute error was 0.33 eV (29% of the mean size) in rev-vdW-DF2, 0.49 (43%) in r²SCAN+rVV10, 0.33 (29%) in optB88-vdW and 0.29 (25%) in RPBE. In rev-vdW-DF2, all of them were too strong. RPBE's error is mostly that of NH₃ and two alkanes, which it binds too weakly or not at all. In rev-vdW-DF2, 7 differences between them of over 0.2 eV (0.61 on average) were 25% off, and 100% had the right sign. So rev-vdW-DF2 missed our pass mark (0.2 eV and 25%, with differences under 50% off and 85% right in sign). Trends between faces are barely tested. No measured case had a halogen, a precursor or a large ligand, or was on Mo or a compound.", "That check is of clean faces. Among spectators only two values were checked, water's binding among O on Ru and CO's barrier to burning among O on Rh (with 0.44 of a layer, against the measured 0.5), and the mean absolute error was 0.18 eV (20% of the mean size) in rev-vdW-DF2, 0.33 (37%) in r²SCAN+rVV10, 0.18 (21%) in optB88-vdW and 0.27 (30%) in RPBE. These are too few for a pass.", "A lower arrangement may exist. A fragment that is no step's reactant has seldom had such a start.", "Of 161 random states and tops on covered faces, a search twice as long from another seed found one lower by over 0.1 eV for 29 (18%), by 1.12 eV at most, and only a higher one for 25. It found one for 1 of the 2 that had none.", "In 14 random cases with no spin in the narrower cells, VASP's r²SCAN+rVV10 gave the saddles' heights over their two ends within 0.008 eV of this program's on average (1.0% of their mean size), and 0.04 eV at worst."], "search": "The learned potential PET-MAD relaxed 118 starts, and then 64 changes to the lowest. One more had DFT's state on the clean face, held while the spectators settled. Some were set aside, as one of the slab's atoms left its site (20 starts); it broke up (19 starts); it bonded to a spectator (10 starts); two spectators came within bonding distance (3 starts). Another learned potential relaxed the lowest again. DFT relaxed 4 of the proposed structures.", "reaction": "I2(g) → I2*", "its_energy_eV": {"covered": {"rev-vdW-DF2": -0.75, "r²SCAN+rVV10": -0.82, "optB88-vdW": -0.84, "RPBE": 0.01, "range": "0.85 eV, 140% of their mean size (0.09 eV without RPBE)", "signs": "too near zero to tell"}, "clean": {"rev-vdW-DF2": -1.0, "r²SCAN+rVV10": -1.05, "optB88-vdW": -1.01, "RPBE": -0.5}}, "rise_from_the_clean_face_eV": {"rev-vdW-DF2": 0.25, "r²SCAN+rVV10": 0.23, "optB88-vdW": 0.17, "RPBE": 0.52, "range": "0.35 eV, 120% of their mean size (0.08 eV without RPBE)", "signs": "agree"}, "in_rev-vdW-DF2": {"bonded": "I to 1 Ni", "bonded_on_the_clean_face": "I to 1 Ni and 1 Si", "bonds_to_the_slab_Å": {"I2–Ni(s)": [2.72]}, "own_bonds_Å": {"I1–I2": 2.73}, "bader_charge_e": 0.21, "bader_charges_e": {"I1": -0.03, "I2": 0.24}, "work_function_eV": {"the_layer_alone": 6.14, "with_it": 5.7}, "wavenumbers_cm-1": "16 32 48 58 79 191", "to_the_nearest_spectators_Å": ["I2–O(l) 2.54", "I2–O(l) 3.43", "I2–O(l) 3.54"], "structure_Å": "I1 0.00 0.00 3.48; I2 -1.12 -1.98 1.96; Ni(s) -1.21 -2.37 -0.73; O(l) -2.17 -3.67 0.38; O(l) -2.36 0.75 0.30; O(l) 0.81 -3.26 -0.72"}, "doubts": ["Some of these results are doubtful; see the notes after them."], "notes_on_the_results": {"doubts": ["I2*, with the layer, moves an atom of the slab by about 1.89 Å, so it doesn't simply lie on the face as that was cut.", "In rev-vdW-DF2 1 of 4 starts of I2* didn't stay as they were. The lowest of those moved an atom of the surface by 2.2 Å, 1.06 eV above the given state.", "In rev-vdW-DF2 4 of 5 starts of I2* on the clean face didn't stay as they were. The lowest of those became 2 I*, 2.32 eV below the given state, which may be short-lived."]}, "run_times": ["a search for a fragment's layers with the learned potential PET-MAD (111 atoms): 2,216 s on 16 vCPUs (AMD EPYC).", "anneals by molecular dynamics, and relaxations with a learned potential, and not DFT (105 atoms): 117 s on one shared H100.", "relaxations with a learned potential, and not DFT, 2 runs (105 to 107 atoms): 1 to 2 s each on one shared H100.", "rev-vdW-DF2 relaxation of a slab in our DFT code, 7 runs (105 to 107 atoms): 101 to 571 s each on 16 vCPUs (AMD EPYC, Intel Xeon).", "rev-vdW-DF2 single point on a slab in our DFT code, with a search for lower electronic states, 6 runs (105 to 107 atoms): 28 to 649 s each on 16 vCPUs (AMD EPYC, Intel Xeon).", "a search for a fragment's poses with the learned potential PET-MAD (92 atoms): 190 s on 16 vCPUs (AMD EPYC).", "a search for a fragment's poses among spectators with the learned potential PET-MAD (107 atoms): 2,106 s on 16 vCPUs (Intel Xeon).", "a search for spectators' places around a held fragment with the learned potential PET-MAD (107 atoms): 502 s on 16 vCPUs (AMD EPYC).", "r²SCAN+rVV10 single point on a slab in our DFT code, with a search for lower electronic states, 3 runs (105 to 107 atoms): 160 to 381 s each on 16 vCPUs (AMD EPYC, Intel Xeon).", "optB88-vdW single point on a slab in our DFT code, with a search for lower electronic states, 3 runs (105 to 107 atoms): 70 to 88 s each on 16 vCPUs (Intel Xeon).", "RPBE single point on a slab in our DFT code, with a search for lower electronic states, 3 runs (105 to 107 atoms): 66 to 75 s each on 16 vCPUs (Intel Xeon).", "rev-vdW-DF2 force constants of an adsorbate by finite differences in our DFT code (107 atoms): 674 s on 16 vCPUs (Intel Xeon)."]}